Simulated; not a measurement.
{"formula": "CaBiUO2", "space_group": "I4mm", "property": "magnetic ground state among collinear orders", "method": {"name": "r²SCAN", "program": "dft", "known_error": "On compounds of Ce, Yb and the actinides in our tests, it told rightly whether a magnet has a net moment or is an antiferromagnet in 29 of 41, and gave moments to 30 of 43 that have no magnetic order. Its competing phases and elements may have used any of our builds. Put on one zero, their energies agreed within 0.13 meV per atom in nine of ten, but about one magnetic run in fifty ended in another state."}, "notes": ["The moments are spins alone, and a site's is that within a sphere whose radius is about 0.4 of its atom's shortest bond.", "The values with spin–orbit coupling rest on a further run, with no atom moved and the spins started along c. All the others leave it out. A small change in an actinide's spin doesn't show that the coupling matters little.", "The polarisation is averaged over about 0.1 eV.", "A partly filled 5f shell has several states in r²SCAN, and a calculation can end in one that is up to 0.1 eV per atom above the lowest, with another gap and another ranking of the magnetic orders. In our tests, r²SCAN's volumes for metals with moments on uranium ran from 4% too small to 7% too large.", "The moments on uranium are the spins alone, without the orbital moment, which opposes the spin and is usually as large or larger. The real moments on uranium, and their order, may be quite different, and in many such metals they vanish.", "DFT can miss strong correlation in the 5f bands of uranium, so the real states at the Fermi level may be quite different.", "Without a U, r²SCAN can turn an insulating oxide or halide with moments into a metal.", "r²SCAN can give a metal moments that are too large, or that the real one lacks, and can choose the wrong order."], "caution": "Some of these results are doubtful; see the notes after them.", "values": {"magnetic_order": "ferromagnetic", "kind_of_order_is_decided_in_this_method": false, "net_moment_μB_per_formula_unit": 1.94, "magnetisation_T": 0.22, "site_moments_μB": {"Bi": -0.04, "U": [1.66, 1.51], "O": -0.04}, "spin_polarisation_at_fermi_level_percent": 35, "with_spin_orbit": {"sizes_of_spin_moments_μB": {"U": {"from": 1.36, "to": 1.52}}, "net_spin_moment_μB_per_formula_unit": 1.77}, "without_it_on_the_same_k_points": {"sizes_of_spin_moments_μB": {"U": {"from": 1.51, "to": 1.67}}, "net_spin_moment_μB_per_formula_unit": 1.96}, "list_of_orders": [{"order": "spins opposed in 1/4 of the U–U pairs at 3.91 Å and 1/4 at 7.31 Å", "energy_meV_per_magnetic_atom": -3.6}, {"order": "parallel spins", "energy_meV_per_magnetic_atom": 0}, {"order": "spins opposed in none of the U–U pairs at 3.91 Å and all at 7.31 Å", "energy_meV_per_magnetic_atom": 11.3}, {"order": "spins opposed in half of the U–U pairs at 3.91 Å and half at 7.31 Å", "energy_meV_per_magnetic_atom": 15.3}, {"order": "spins opposed in all of the U–U pairs at 3.91 Å and half at 7.31 Å", "energy_meV_per_magnetic_atom": 15.5}]}, "structure": {"cell": {"a": 3.923, "c": 13.442}, "sites": [["Ca", "2a", 0, 0, 0], ["Bi", "2a", 0, 0, 0.3365], ["U", "2a", 0, 0, 0.6697], ["O", "4b", 0, 0.5, 0.0959]], "relaxed_in": "r²SCAN", "starting_structure": "a calculated one from the Alexandria database"}, "ground_state": {"method": "r²SCAN", "program": "dft", "energy_above_hull_meV_per_atom": 4}, "notes_on_the_results": {"notes": ["By their coarse meshes of k-points, the list's energies can be several meV off.", "The magnetic order is undecided, since the lowest states are too close to rank with confidence. One of them has opposed spins and no net moment, and the values are for another.", "This is the lowest state found from ten collinear starts. The list's distances and energies, per U, are from rougher runs with fewer k-points, on the structure to which parallel spins first relaxed. With the two compared states relaxed and with the full k-points, the best other state lies 2.3 meV per U higher. The best other state turns over less often than the simplest orders do, as with two layers up and two down, or unevenly, as with one spin in four. Against parallel spins, the lowest of the simplest lies at +15.3 meV per U in the rougher runs. The list leaves out the state without moments, which lies at +771.", "Parallel spins gain 12.2 meV per U on leaving the crystal's symmetry, under which the electrons share a degenerate level's orbitals equally. That comes from filling some of those orbitals rather than others, together with the distortion, and mostly from the filling if the atoms hardly move.", "Spin–orbit coupling, which the search of orders leaves out, splits an f shell's levels by itself, so the real crystal may gain nothing by distorting.", "A distortion to a lower symmetry strains the crystal by up to 0.2% and shifts atoms by up to 0.03 Å, which is averaged out in the structure that is given. Before that averaging, half of U has 4 O (2 at 2.20 and 2 at 2.23 Å) and half has 4 O (2 at 2.17 and 2 at 2.19 Å).", "Spin–orbit coupling takes the ground state's density of states at the Fermi level from 0.22 to 0.32 per eV per atom."]}}